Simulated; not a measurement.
{"formula": "CsTl2CdF5", "space_group": "Immm", "property": "effective masses", "method": {"name": "r²SCAN without spin–orbit coupling or phonons, as the bare bands' conductivity masses, averaged over each edge's carriers at 300 K", "program": "The DFT code and BoltzTraP2 26.3.1", "known_error": "In our tests against HSE06 with spin–orbit coupling, r²SCAN's mean masses were 8% off for the electrons of 12 semiconductors and 13% off for the holes of nine, which were mostly too light."}, "notes": ["A carrier's mass is the harmonic mean over directions.", "The distance to the next band is the least at one k-point, among the states within 0.1 eV of the edge.", "Spin–orbit coupling on its heavy atoms can change the masses markedly.", "Coordinates of k are in the reciprocal axes of the conventional cell.", "The remaining notes are on the crystal's structure and ground state.", "Without spin–orbit coupling, the gap in r²SCAN of a halide of Tl or Pb is typically about 10% too narrow.", "With spin–orbit coupling a gap in r²SCAN is usually too narrow, so it needn't be nearer the real one than the gap without."], "structure": {"cell": {"a": 4.395, "b": 6.474, "c": 12.999}, "sites": [["Cs", "2a", 0, 0, 0], ["Tl", "4j", 0.5, 0, 0.2827], ["Cd", "2c", 0.5, 0.5, 0], ["F", "2d", 0.5, 0, 0.5], ["F", "8l", 0, 0.2371, 0.375]], "relaxed_in": "r²SCAN", "starting_structure": "a calculated one from the Alexandria database"}, "values": {"electron_mass_mₑ": 0.55, "electron_masses_by_direction_mₑ": {"along c": 0.4, "along a": 0.61, "along b": 0.77}, "electron_density_of_states_mass_mₑ": 0.7, "effective_density_of_conduction_states_at_300_K_per_cm3": 1.5e+19, "conduction_bottom_at": "zone-boundary point k = (0, 0, 1)", "distance_to_the_next_conduction_band_eV": 0.28, "hole_mass_mₑ": 1.4, "hole_masses_by_direction_mₑ": {"along c": 0.87, "along b": 1.4, "along a": 3.9}, "hole_density_of_states_mass_mₑ": 2.9, "effective_density_of_valence_states_at_300_K_per_cm3": 1.2e+20, "valence_top_at": "zone-boundary point k = (0.5, 0.5, 0)", "distance_to_the_next_valence_band_eV": 0.34}, "ground_state": {"method": "r²SCAN", "program": "dft", "energy_above_hull_meV_per_atom": 40, "magnetic_order": "none"}, "run_times": {"this_property": ["r²SCAN single point with band energies, 2 runs (9 atoms, 48 k-points): 16 s (bands at 65 k-points) and 16 s (bands at 109 k-points) on 4 vCPUs (Intel Xeon).", "r²SCAN single point with band energies, 4 runs (9 atoms, 48 k-points): from 11 s (bands at 251 k-points) to 21 s (bands at 320 k-points) on 16 vCPUs (Intel Xeon), summing to 60 s.", "BoltzTraP2, band interpolation and Boltzmann transport (9 atoms, 4 bands, 670 irreducible k-points): 29 s on 4 vCPUs (AMD EPYC).", "Together these used 20 vCPU-minutes."]}}